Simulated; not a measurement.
{"formula": "LuCo(CO3)2", "space_group": "R-3", "property": "magnetic ground state among collinear orders", "method": {"name": "r²SCAN+U (U = 2.3 eV on Co)", "program": "dft", "known_error": "On oxides and halides with a U in our tests, it told rightly whether a magnet has a net moment or is an antiferromagnet in 158 of 184, missed measured ordered moments by 0.3 μB on average, and gave an order to 10 of 11 that really have none. Its competing phases and elements may have used any of our builds. Put on one zero, their energies agreed within 0.13 meV per atom in nine of ten, but about one magnetic run in fifty ended in another state."}, "notes": ["The moments are spins alone, and a site's is that within a sphere whose radius is about 0.4 of its atom's shortest bond.", "In our tests on oxides, the gap in r²SCAN with a U missed measured ones by 0.5 eV on average, and was about as often too wide as too narrow.", "The nearest spins form triangles, whose three spins can't all be opposed. So a non-collinear order, which this search leaves out, may be lower."], "caution": "Some of these results are doubtful; see the notes after them.", "structure": {"cell": {"a": 4.889, "c": 15.533}, "sites": [["Lu", "3a", 0, 0, 0], ["Co", "3b", 0, 0, 0.5], ["C", "6c", 0, 0, 0.2502], ["O", "18f", 0.0032, 0.2646, 0.7495]], "relaxed_in": "r²SCAN+U (U = 2.3 eV on Co)", "starting_structure": "a calculated one from the Alexandria database"}, "values": {"magnetic_order": "antiferromagnetic", "kind_of_order_is_decided_in_this_method": true, "net_moment_μB_per_formula_unit": 0.0, "site_moments_μB": {"Co": [1.85, -1.85]}, "list_of_orders": [{"order": "the ground state's order (spins opposed in 2/3 of the Co–Co pairs at 4.89 Å and 1/3 at 5.90 Å)", "energy_meV_per_magnetic_atom": -0.9}, {"order": "spins opposed in 2/3 of the Co–Co pairs at 4.89 Å and 2/3 at 5.90 Å", "energy_meV_per_magnetic_atom": -0.9}, {"order": "spins opposed in none of the Co–Co pairs at 4.89 Å and all at 5.90 Å", "energy_meV_per_magnetic_atom": -0.1}, {"order": "parallel spins", "energy_meV_per_magnetic_atom": 0}]}, "ground_state": {"method": "r²SCAN+U", "program": "dft", "energy_above_hull_meV_per_atom": 142}, "notes_on_the_results": {"notes": ["By their coarse meshes of k-points, the list's energies can be several meV off.", "The lowest orders that were compared lie within 1 meV per magnetic atom of each other, so in this method the crystal would order only below about 10 K, if at all, unless other pairs of spins couple more strongly.", "Spins are opposed in 2/3 of the Co–Co pairs at 4.89 Å and in 1/3 at 5.90 Å. The spins form alternating (101) layers, 4.1 Å apart.", "This is the lowest state found from five collinear starts. The list's distances and energies, per Co, are from rougher runs with fewer k-points, on the structure relaxed from parallel spins. With the full k-points, and relaxed only where that promised a gain, this state lies 0.9 meV per Co below parallel spins. Relaxing this order promised next to no gain, so its structure is the one to which the parallel start relaxed. The list leaves out the state without moments, which lies at +3032."]}}